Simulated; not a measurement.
{"formula": "Mg4CuAu2", "space_group": "R-3m", "property": "Mössbauer parameters", "of": {"nucleus": "197Au"}, "method": {"name": "r²SCAN", "program": "dft", "known_error": "Those of linear gold(I) were 11 to 38% too small, and those of square-planar gold(III) up to 1.9 mm/s off, most of all where the measured one is near zero."}, "notes": ["Spin–orbit coupling is left out, which can move the gradients at and beside Au. In our tests it moved some heavy elements' by next to nothing, and Bi's in Bi₂Se₃ by over half.", "The line was fitted to shifts from −1.47 to +2.45 mm/s, so one outside that range may be further off."], "values": {"sites": {"Au": {"isomer_shift_mm_per_s": null, "quadrupole_splitting_mm_per_s": 0.16, "Vzz_1e21_V_per_m2": 1.5, "asymmetry": 0, "Vzz_axis": "along c (towards a neighbouring Mg)"}}}, "structure": {"cell": {"a": 4.536, "c": 21.72}, "sites": [["Mg", "6c", 0, 0, 0.127], ["Mg", "6c", 0, 0, 0.3791], ["Cu", "3a", 0, 0, 0], ["Au", "6c", 0, 0, 0.2534]], "relaxed_in": "r²SCAN", "starting_structure": "a calculated one from the Alexandria database"}, "ground_state": {"method": "r²SCAN", "program": "dft", "energy_above_hull_meV_per_atom": 25, "magnetic_order": "none"}, "notes_on_the_results": {"notes": ["The parameters are for atoms at rest. Velocities are for the γ ray of 77.3 keV. The splitting has the sign of eQVzz, for the ground level's tabulated quadrupole moment Q of +547 mb (Stone, IAEA, INDC(NDS)-0833, 2021).", "At Au the isomer shift comes out as +5.77 mm/s.", "At Au, a coarser mesh of k-points changes the quadrupole splitting by 0.03 mm/s.", "By Löwdin's projections in the DFT code, Au's d orbitals hold 9.83 electrons, and dxy + dx²−y² − (dxz + dyz)/2 − dz² is 0.00, with z along the axis of Vzz. These counts move charge from anions to cations, so they compare only between sites with like neighbours, and to about 0.03 electron. A positive imbalance makes Vzz more positive, but uneven p orbitals, which aren't counted, often outweigh it.", "The isomer shift is against a source in Pt, from the density at the nucleus by a straight line that is fitted to the measured shifts of 12 sites. It misses those by nearly a fifth of their range, so the shift isn't given as a value."]}, "run_times": {"this_property": ["r²SCAN single point with electric field gradients (7 atoms, 2,916 k-points): 84 s on 4 vCPUs (Intel Xeon).", "r²SCAN single point with electric field gradients on a coarser k-mesh as a check (7 atoms, 1,372 k-points): 47 s on 4 vCPUs (Intel Xeon).", "r²SCAN single point (7 atoms, 864 k-points): 19 s on 4 vCPUs (AMD EPYC).", "Together these used 10 vCPU-minutes."]}}